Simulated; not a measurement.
{"formula": "AgFeO3", "space_group": "R-3", "property": "orbital make-up of the electronic states", "method": {"name": "r²SCAN+U (U = 2.5 eV on Fe), with Löwdin's projections of the states", "program": "our DFT code", "known_error": "In our tests on eleven compounds of Cr to Ni, VASP's U, which acts on other orbitals than our DFT code's, gave the d states 1 to 9 points more of the valence edge, in one made the lowest empty state another band's, and moved the d states' centre up by up to 0.4 eV and the anion's p down by up to 0.6 in the five where those were compared, while another choice of orbitals often changes a share by 10 to 60% of itself."}, "notes": ["Our DFT code projects the states on free atoms' orbitals, made orthogonal by Löwdin's method, and our own script averages over energy, so counts and shares are approximate.", "A shell's centre is the mean energy of the middle 80% of its filled states, over all its element's atoms, and its marks are the means around their 10% and 90% points. Its count includes its share of the bonds, so a formally empty shell has one too.", "What a shell has below the lowest energy that is counted, as in the 2s bands of N, O and F, is left out, so its count can be short.", "Energies are from the Fermi level, and states are counted down to −12 eV. A shell may have gaps between its marks, so its centre is a mean and needn't be a level. Weight in a distant band can pull a mark far out, and the centre too.", "The U lowers the filled states of the shell that it acts on and raises the empty ones, so these figures depend on its size.", "Densities of states are of both spins, and are converged to about 5%, except beside narrow peaks and in dips. Those at the Fermi level are averaged over about 0.1 eV, so beside a steep edge they take in its tail.", "The rest of the states lies in shells that aren't named, such as most elements' outer s, or in no orbital, as between the atoms. Most metals' empty p shells aren't projected on, so their neighbours' counts and shares take in part of that weight.", "The remaining notes are on the crystal's structure and ground state.", "r²SCAN+U can choose the wrong magnetic order, or give one to a crystal that really has none."], "caution": "The crystal's structure or ground state is in some doubt; see the notes after the results.", "structure": {"cell": {"a": 5.177, "c": 14.594}, "sites": [["Ag", "6c", 0, 0, 0.1477], ["Fe", "6c", 0, 0, 0.3473], ["O", "18f", 0.0161, 0.3772, 0.9245]], "relaxed_in": "r²SCAN+U (U = 2.5 eV on Fe)", "starting_structure": "a calculated one from the Open Quantum Materials Database"}, "values": {"filled_shells": {"Ag 4d": {"electrons_per_atom": 9.3, "centre_eV": -3.83, "lower_mark_eV": -5.9, "upper_mark_eV": -1.5}, "Fe 3d": {"electrons_per_atom": 5.6, "centre_eV": -6.09, "lower_mark_eV": -7.5, "upper_mark_eV": -2.2}, "O 2p": {"electrons_per_atom": 5.0, "centre_eV": -3.43, "lower_mark_eV": -6.4, "upper_mark_eV": -0.9}}, "states_at_the_fermi_level_per_eV_per_atom": 0.14, "mean_states_per_eV_per_atom_in_ranges_from_the_fermi_level": {"−1.5 to 0 eV": 0.57, "−0.3 to 0 eV": 0.26, "0 to 0.3 eV": 0.19, "0 to 1.5 eV": 0.27}, "shares_at_the_fermi_level_percent": {"O 2p": 68, "Ag 4d": 17, "Fe 3d": 12, "the rest": 3}, "states_at_the_fermi_level_per_eV_per_atom_of_its_element": {"Ag 4d": 0.12, "Fe 3d": 0.085, "O 2p": 0.16}}, "ground_state": {"method": "r²SCAN+U", "program": "our DFT code", "energy_above_hull_meV_per_atom": 131, "magnetic_order": "ferrimagnetic"}, "notes_on_the_results": {"notes": ["Within 1.5 eV of the Fermi level the density of states, per eV and atom and averaged over about 0.1 eV, is highest (0.88) at −1.15 eV. Within 1.5 eV of the Fermi level it is lowest (0.000) at the upper end of that range.", "The remaining notes are on the crystal's structure and ground state.", "The gap depends on the magnetic order: on the k-points of the final runs in r²SCAN+U, an order with opposed spins at +14.1 meV per Ag or Fe atom has a gap of about 0.4 eV, where the given order has none.", "The electrons with a U may settle in several states, and this is the lowest that a search found in this cell.", "The crystal comes out as a metal with its U, which suits insulators: a U favours moments, and an order of charges or orbitals that would open a gap can be missed."]}, "run_times": {"this_property": ["Our DFT code, r²SCAN+U single point with density of states (10 atoms, 8×8×8 k-mesh, 15×15×15 k-mesh for the density of states, spin-polarised): 48 s on 16 vCPUs (AMD EPYC)."]}}